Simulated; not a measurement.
{"formula": "Rb2S3", "space_group": "Cmc2_1", "property": "Seebeck coefficient against doping and temperature", "of": {"carriers": "electrons"}, "method": {"name": "Boltzmann equation at a constant relaxation time, on r²SCAN's bands with spin–orbit coupling and without rVV10", "program": "The DFT code and BoltzTraP2 26.3.1", "known_error": "In our only tests with gaps over 1 eV in r²SCAN, on three oxides and TiCoSb, whose gaps reach 2.2 eV, it fell short of all 14 measured coefficients, typically by a third."}, "notes": ["BoltzTraP2 interpolated the bands from 222 k-points that symmetry leaves distinct, and misses further points near the edges by about 1 meV.", "Each mass is that of one parabolic band with as many electrons and the same conductivity or Seebeck coefficient.", "While one sign of carrier conducts, the coefficient depends on how the relaxation time changes with energy, and not on its length. The second set of values has scattering in proportion to the density of states, which in doped crystals missed measurements by more, nearly always falling short, and sometimes had the wrong sign.", "The highest power factor is sought among the dopings of 10¹⁷ to 10²¹ per cm³ that give the coefficient the carriers' own sign, and leave the Fermi level within 0.5 eV of the gap.", "Doping only moves the Fermi level in the static crystal's bands, which is crude at 10²¹ per cm³. Phonon drag and polarons are left out, and whether the crystal can be so doped or so heated isn't calculated.", "The remaining notes are on the crystal's structure and ground state.", "The gap in r²SCAN+rVV10 is typically 20 to 30% too narrow, by our tests."], "caution": "Some of these results are doubtful; see the notes after them.", "structure": {"cell": {"a": 7.449, "b": 10.387, "c": 7.616}, "sites": [["Rb", "4a", 0, 0.0733, 0], ["Rb", "4a", 0, 0.3957, 0.2258], ["S", "4a", 0, 0.2949, 0.6869], ["S", "8b", 0.2248, 0.3383, 0.8406]], "relaxed_in": "r²SCAN+rVV10", "starting_structure": "a measured one from the Crystallography Open Database"}, "values": {"net_doping_per_cm3": [1e+18, 1e+19, 1e+20, 1e+21], "seebeck_coefficient_microvolt_per_K": {"300 K": [-484, -289, -118, -29], "600 K": [-578, -381, -194, -56], "900 K": [-632, -434, -242, -78]}, "seebeck_coefficient_with_scattering_by_density_of_states_microvolt_per_K": {"300 K": [-431, -239, -79, -21], "600 K": [-521, -325, -142, -37], "900 K": [-576, -378, -189, -52]}, "seebeck_coefficient_by_axis_microvolt_per_K": {"a": {"300 K": [-484, -289, -119, -30], "600 K": [-580, -382, -196, -57], "900 K": [-634, -436, -244, -80]}, "b": {"300 K": [-480, -285, -108, 9], "600 K": [-554, -356, -162, 3], "900 K": [-589, -391, -194, -16]}, "c": {"300 K": [-484, -289, -118, -29], "600 K": [-579, -382, -195, -57], "900 K": [-633, -435, -243, -79]}}, "conductivity_over_relaxation_time_1e18_per_ohm_m_s": {"300 K": [0.044, 0.44, 4.2, 33], "600 K": [0.041, 0.41, 4.0, 32], "900 K": [0.039, 0.38, 3.8, 31]}, "conductivity_over_relaxation_time_by_axis_1e18_per_ohm_m_s": {"a": {"300 K": [0.084, 0.84, 8.1, 67], "600 K": [0.08, 0.79, 7.8, 65], "900 K": [0.075, 0.75, 7.3, 62]}, "b": {"300 K": [0.0074, 0.074, 0.69, 2.0], "600 K": [0.0063, 0.063, 0.57, 1.9], "900 K": [0.005, 0.05, 0.46, 1.8]}, "c": {"300 K": [0.04, 0.4, 3.9, 31], "600 K": [0.038, 0.38, 3.7, 30], "900 K": [0.035, 0.35, 3.5, 29]}}, "undoped_seebeck_coefficient_microvolt_per_K": {"900 K": -860}, "undoped_seebeck_coefficient_with_scattering_by_density_of_states_microvolt_per_K": {"900 K": -918}, "undoped_seebeck_coefficient_by_axis_microvolt_per_K": {"a": {"900 K": -924}, "b": {"900 K": -591}, "c": {"900 K": -775}}, "undoped_conductivity_over_relaxation_time_1e18_per_ohm_m_s": {"900 K": 0.00068}, "undoped_conductivity_over_relaxation_time_by_axis_1e18_per_ohm_m_s": {"a": {"900 K": 0.0013}, "b": {"900 K": 0.0001}, "c": {"900 K": 0.00066}}, "undoped_carriers_of_each_sign_per_cm3": {"900 K": 1.7e+16}, "fermi_level_above_the_conduction_band_bottom_eV": {"300 K": [-0.08, -0.02, 0.07, 0.33], "600 K": [-0.22, -0.1, 0.04, 0.32], "900 K": [-0.38, -0.2, 0.0, 0.31]}, "conductivity_mass_in_electron_masses": {"300 K": [0.64, 0.64, 0.67, 0.85], "600 K": [0.68, 0.69, 0.7, 0.87], "900 K": [0.73, 0.73, 0.75, 0.91]}, "seebeck_mass_in_electron_masses": {"300 K": [0.93, 0.93, 0.95, 0.96], "600 K": [0.96, 0.96, 0.98, 0.94], "900 K": [0.97, 0.98, 0.98, 0.9]}, "highest_power_factor_over_relaxation_time_1e10_W_per_m_K2_s": {"300 K": 5.9, "600 K": 16, "900 K": 27}, "doping_at_that_power_factor_per_cm3": {"300 K": 8e+19, "600 K": 2e+20, "900 K": 3e+20}, "seebeck_coefficient_at_that_power_factor_microvolt_per_K": {"300 K": -130, "600 K": -135, "900 K": -154}, "gap_of_these_bands_eV": 1.61}, "ground_state": {"method": "r²SCAN+rVV10", "program": "dft", "energy_above_hull_meV_per_atom": 0, "magnetic_order": "none"}, "notes_on_the_results": {"notes": ["The bands have a gap of 1.61 eV, against a gap of 1.61 eV without spin–orbit coupling.", "Within 0.3 eV of their bottom, the conduction bands have minima at the zone-boundary point k = (0, 1, 0) (one valley). Here k is in the reciprocal axes of the conventional cell. Valleys with a barrier of under 15 meV between them count as one.", "The undoped values hang on the gap, and the coefficient above all on the assumption that electrons and holes have the same relaxation time. At 900 K they hold only for a perfect crystal, since a real one's defects can outnumber so few carriers. At 900 K the coefficient can be tens of μV/K off, since the sums count no state over 18 kT from the Fermi level. At 300 and 600 K the gap is too wide for the sums to give them.", "The values without an axis are for grains of all orientations side by side. It can conduct under 5% as well along b as it does at best, so the coefficient there is of little use.", "The remaining notes are on the crystal's structure and ground state.", "Learned potentials relaxed some other structures of this formula and put them higher, and DFT didn't calculate them, so one may still be lower."]}, "run_times": {"this_property": ["r²SCAN single point, 2 runs (10 atoms): 7 s (36 k-points) and 15 s (128 k-points) on 4 vCPUs (Intel Xeon 6975P-C).", "r²SCAN single point with band energies, 3 runs (10 atoms, 36 k-points): from 6 s (bands at 7 k-points) to 18 s (bands at 11 k-points) on 4 vCPUs, summing to 35 s.", "r²SCAN+SOC single point with band energies, 3 runs (10 atoms, 36 k-points): from 48 s (bands at 32 k-points) to 3.4 min (bands at 131 k-points) on 4 vCPUs (Intel Xeon), summing to 5.6 min.", "BoltzTraP2, band interpolation and Boltzmann transport (10 atoms, 12 bands, 222 irreducible k-points): 5 s on 4 vCPUs (Intel Xeon).", "BoltzTraP2, band interpolation and search for valleys (10 atoms, 12 bands, 222 irreducible k-points): 2 s on 4 vCPUs (AMD EPYC).", "Together these used 27 vCPU-minutes."]}}